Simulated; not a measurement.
{"formula": "CaSi2O5", "space_group": "P-1", "property": "point defect", "of": {"defect": "interstitial Si"}, "method": {"name": "r²SCAN supercell at one k-point, searched from several starting structures in PBEsol, relaxed in VASP, given its energies by single points in our DFT code, corrected for its size, and set against HSE06's band edges", "program": "VASP 6.6.1 for the supercells' structures, with our DFT code for their energies, our DFT code for the band edges and the permittivity, and pydefect 0.10.1 for the correction", "known_error": "This sort of defect wasn't checked systematically, but donors' levels deeper than 0.1 eV were 0.4 eV from measured ones on average, and anion vacancies' 0.6 eV; formation energies were 0.5 eV off for Schottky and Frenkel pairs, nearly all in halides, and a like calculation of neutral oxygen vacancies was 0.8 eV off. All those tests but the oxygen vacancies' had VASP's energies for the supercells, and not our DFT code's. The cells weren't relaxed again in our DFT code, which would usually change the energies only slightly. A capture's relaxation and emission peak are more sensitive to that."}, "notes": ["Charges from +4 to −2 were calculated, in a supercell of 128 atoms whose images lie 10.4 Å apart. There, at one mean-value k-point, away from Γ, VASP relaxed 26 defect structures with PBEsol, and then, with r²SCAN, the best at each charge that the defect held. A relaxation stops, often at its first step in the second functional, once it is predicted to gain under 4 meV more in the first or 8 meV in the second, and that gain is counted. One that runs out of steps may have up to 50 meV left. The size correction (after Kumagai and Oba) uses a static permittivity of 8.5 to 10.2 by axis.", "The remaining notes are on the crystal's structure and ground state.", "The measured crystal that matches it was made under high pressure, and may be only metastable at normal pressure.", "The gap in r²SCAN is typically 20 to 30% too narrow, by our tests."], "caution": "Some of these results are doubtful; see the notes after them.", "values": {"host_band_gap_eV": 6.94, "stable_charges": [4, 3, 2, 1, 0, -1, -2], "transition_levels": [{"charges": "+4/+3", "above_valence_band_eV": 3.02, "below_conduction_band_eV": 3.92}, {"charges": "+3/+2", "above_valence_band_eV": 3.28, "below_conduction_band_eV": 3.65}, {"charges": "+2/+1", "above_valence_band_eV": 4.05, "below_conduction_band_eV": 2.88}, {"charges": "+1/0", "above_valence_band_eV": 4.33, "below_conduction_band_eV": 2.61}, {"charges": "0/-1", "above_valence_band_eV": 5.27, "below_conduction_band_eV": 1.67}, {"charges": "-1/-2", "above_valence_band_eV": 5.85, "below_conduction_band_eV": 1.09}], "formation_energy_with_fermi_level_at_valence_band_top_eV": {"+4": -8.12, "+3": -5.11, "+2": -1.82, "+1": 2.23, "0": 6.56, "-1": 11.83, "-2": 17.68}, "formation_energy_with_fermi_level_in_mid_gap_eV": 5.11, "growth_for_these_energies": {"favours_the_defect": "most", "chemical_potentials_from_elements_at_0_K_eV": {"Si": 0.0}, "in_equilibrium_with": ["the phases into which the crystal would decompose, in its place", "elemental Si"]}, "opposite_growth": {"chemical_potentials_from_elements_at_0_K_eV": {"Si": -6.86}, "in_equilibrium_with": ["the phases into which the crystal would decompose, in its place", "O₂ gas at 1000 K and 1 bar", "solid SiO₂ from the Materials Project"], "adds_to_formation_energy_eV": 6.86}, "unpaired_electrons": {"+4": 0, "+3": 1, "+2": 0, "+1": 1, "0": 0, "-1": 1, "-2": 0}, "capture_of_a_carrier": {"charge_before": 3, "captures": "electron", "zero_phonon_line_eV": 3.65, "relaxation_energy_eV": 1.87, "mean_phonon_energy_meV": 67, "huang_rhys_factor": 28.0, "classical_barrier_to_nonradiative_capture_eV": 0.42, "emission_peak_if_radiative_eV": 1.78, "emission_width_at_300_K_eV": 0.9}}, "structure": {"cell": {"a": 6.52, "b": 7.243, "c": 7.55, "alpha": 69.52, "beta": 81.62, "gamma": 84.79}, "sites": [["Ca", "2i", 0.113, 0.5291, 0.2134], ["Ca", "2i", 0.318, 0.9587, 0.3202], ["Si", "1a", 0, 0, 0], ["Si", "1h", 0.5, 0.5, 0.5], ["Si", "2i", 0.1581, 0.1841, 0.5785], ["Si", "2i", 0.3, 0.7468, 0.778], ["Si", "2i", 0.3739, 0.3015, 0.93], ["O", "2i", 0.025, 0.8477, 0.2417], ["O", "2i", 0.0696, 0.199, 0.387], ["O", "2i", 0.1204, 0.8054, 0.9339], ["O", "2i", 0.2167, 0.496, 0.9002], ["O", "2i", 0.2496, 0.3998, 0.5386], ["O", "2i", 0.2537, 0.1002, 0.9853], ["O", "2i", 0.3263, 0.9985, 0.6338], ["O", "2i", 0.3846, 0.6893, 0.5809], ["O", "2i", 0.4499, 0.6573, 0.2554], ["O", "2i", 0.4779, 0.2761, 0.1231]], "relaxed_in": "r²SCAN", "starting_structure": "a measured one from the Crystallography Open Database"}, "ground_state": {"method": "r²SCAN", "program": "our DFT code", "energy_above_hull_meV_per_atom": 62, "magnetic_order": "none"}, "notes_on_the_results": {"notes": ["Aligned by the mean electrostatic potential, HSE06's valence-band top lies 0.86 eV below r²SCAN's, and its conduction-band bottom 0.22 eV above r²SCAN's, whose gap is 5.85 eV with the supercell's settings. Unless it is said below, a deep level stays put while those edges move, so its depth changes by that edge's shift.", "The formation energies and levels are from single points in our DFT code with r²SCAN, at the same k-point, on the structures that VASP relaxed: the perfect cell's and the defect's at charges of +4, +3, +2, +1, 0, −1 and −2. The elements' energies are our DFT code's too, as the chemical potentials are. The structures, the spins, the orbitals that decide which states count and the relaxation that follows a capture are VASP's. So are r²SCAN's own gap and band edges above, and the energy by which the perfect crystal traps a carrier, which therefore compares only roughly with the energies here.", "At a charge of +2, it has 3 O at 1.71 to 1.91 Å, and one Ca atom has moved 0.7 Å away from it. At a charge of +1, with one unpaired electron and 51% of the atoms' spin on one Si, it has 3 O at 1.75 to 2.14 Å. At a charge of +3, with one unpaired electron and 72% of the atoms' spin on one Si, one Ca and one O, it has 4 O at 1.68 to 1.76 Å, and one Ca atom has moved 0.8 Å away from it. At a charge of +4, it has 4 O at 1.56 to 1.67 Å, and one Ca atom has moved 0.9 Å away from it. At a charge of 0, it has 2 O at 1.66 to 1.85 Å, and one O atom has moved 1.1 Å away from it.", "These energies put the crystal 62 meV per atom above its competing phases of other formulas, so it is taken as level with them, which narrows the chemical potentials' range or fixes them.", "At a charge of +3 the defect can capture an electron from the conduction-band bottom, which frees 3.65 eV. The atoms then move, by 5.0 amu^½ Å in mass-weighted distance, and give 1.87 eV to phonons, so the emission peaks at 1.78 eV. Of that relaxation, 0.34 eV is the correction for the cell's size, mostly for the ions' polarisation beyond it. The motion and its forces are only those within the cell. By the forces that set off that motion, the phonons' mean energy is 67 meV, and so the Huang–Rhys factor is 28. That makes the band 0.83 eV wide at half its height in the cold, and 0.90 eV at 300 K. The two states' parabolas cross 0.42 eV up, which is the classical barrier to capture without light. Any error in HSE06's gap passes into these energies. Stiff modes rule the phonons' mean energy, so the Huang–Rhys factor is a lower bound. The electron is taken from its band's edge, though by this method it first traps itself in this crystal, by 0.50 eV, which would lower the zero-phonon line by as much. In our tests in GaN, this method's emission peaks were 0.15 to 0.9 eV too low.", "O₂ is taken as no richer than at 1000 K and 1 bar, and all else is at 0 K. With the Fermi level less than 2.03 eV above the valence-band top its energy is below zero, so it would form until it had pushed the Fermi level back. No growth is in equilibrium with so unstable a crystal. Its own atoms' chemical potentials are on average 0.06 eV higher than those that are used, and one element's may be many times that, which would shift the formation energies, but not the levels.", "The size correction reaches 3.2 eV, so the energy at a charge of +4 and +3 is less sure. Its structure at a charge of −1 and −2 isn't described here, and may differ by bonds that are broken or made. Each charge's spin was chosen at a k-point that splits degenerate levels, and in PBEsol unless another came close there, so a higher one may be the true one. Only its likeliest places were calculated, so a lower one may have been missed. Only the nearest neighbours are listed, so longer bonds may be left out. HSE06 often makes so wide a gap too narrow, by a few tenths of an eV or, in the widest, by over 2 eV, so levels may lie further from one edge or both than is given, and one just inside the true gap may be missed. The edges' error also passes into the formation energies of charged states, and of those with a shallow or localised carrier.", "Another form of this crystal is 1 meV per atom lower, so this one may be unstable to a distortion that this supercell can't hold."]}, "run_times": {"this_property": ["Our DFT code, r²SCAN single point (32 atoms, 36 k-points): 7 s on 16 vCPUs (AMD EPYC).", "Our DFT code, HSE06 single point with band energies (32 atoms, 18 k-points, bands at 2 k-points): 1.8 min on 16 vCPUs (AMD EPYC).", "Our DFT code, r²SCAN single point with band energies (32 atoms, 60 k-points, bands at 4 k-points): 11 s on 16 vCPUs (AMD EPYC).", "Our DFT code, r²SCAN DFPT Γ-point phonons, permittivity and Born charges with their ground state (32 atoms, 36 k-points, further k-points of its own for the field's response): 86 s on 16 vCPUs (AMD EPYC).", "pydefect, finite-size charge corrections, 29 runs: 2 to 4 s each on 4 vCPUs, summing to 79 s.", "Our DFT code, r²SCAN single point, 8 runs (1 k-point): from 44 s (128 atoms) to 3.9 min (129 atoms, spin-polarised, charged cell) on 4 vCPUs (Intel Xeon), summing to 18 min.", "Its runs, timed or not, include those on the perfect crystal, and any on an element, but not those behind its hull of competing phases."]}}